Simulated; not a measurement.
{"formula": "ZnIn2Se4", "space_group": "I-4", "property": "surface energy and band edges", "of": {"face": "(0 0 1)", "terminations": ["half a plane of In, with 2 Se at 1.37 Å beneath it as cut", "half a plane of In, with 2 Se at 1.37 Å beneath it as cut"]}, "method": {"name": "r²SCAN+rVV10 on a slab, with HSE06 for the band edges that are marked so", "program": "dft", "known_error": "In our tests on ten faces, ionisation energies were on average 0.4 eV off in HSE06 and 0.8 in r²SCAN, and up to 1.1 and 1.7 too low (MgO), and seven faces' affinities 0.3 and 0.4 eV off on average, and up to 0.9 and 1.2; the surface energy is untested."}, "notes": ["The band edges are the crystal's own, and leave out the face's states in the gap, which either side may hold.", "The cut leaves half of one plane on each side, and a face that ends in a whole plane can have very different values.", "The cut breaks 6.2 In–Se (2.60 Å) bonds per nm², for the two new faces together.", "The slab's two sides end in the same planes, but their atoms may lie differently, so its energy and stress are their means, and any pair of numbers has one for each.", "The slab is bare and stoichiometric. A learned potential (PET-OMat) chose its cut and starting positions, from which r²SCAN+rVV10 relaxed it, with its middle held. A reconstruction may have been missed.", "The remaining notes are on the crystal's structure and ground state.", "The gap in r²SCAN+rVV10 is typically 20 to 30% too narrow, by our tests."], "caution": "Some of these results are doubtful; see the notes after them.", "structure": {"cell": {"a": 5.702, "c": 11.535}, "sites": [["Zn", "2a", 0, 0, 0], ["In", "2b", 0, 0, 0.5], ["In", "2c", 0, 0.5, 0.25], ["Se", "8g", 0.2153, 0.2635, 0.8685]], "relaxed_in": "r²SCAN+rVV10", "starting_structure": "a measured one from the Crystallography Open Database", "slab": {"atoms": 56, "thickness_A": 23.1, "surface_cell": {"a": 5.7, "b": 11.4, "gamma": 90.0}}}, "values": {"mean_surface_energy_J_per_m2": 0.85, "ionisation_energy_eV": [5.8, 5.95], "electron_affinity_eV": [4.33, 4.47], "ionisation_energy_hse06_eV": [6.05, 6.2], "electron_affinity_hse06_eV": [4.11, 4.26], "filled_surface_states_above_valence_top_eV": 0.46, "mean_tensile_surface_stress_averaged_over_directions_N_per_m": 0.4, "outer_atoms_move_out_from_slab_middle_A": [{"In": -1.28}, {"In": -1.45}]}, "ground_state": {"method": "r²SCAN+rVV10", "program": "dft", "energy_above_hull_meV_per_atom": 0, "magnetic_order": "none"}, "notes_on_the_results": {"notes": ["Relaxing moves In atoms by up to 1.5 Å, so the values are of a face that has rearranged, and may no longer end as it was cut.", "Another cut of this face, which the learned potential puts about as low or lower, wasn't calculated to the end or failed a check."]}, "run_times": {"this_property": ["The learned potential PET-OMat, first guess at the structure, which DFT may not use (7 atoms): 10 s on 4 vCPUs (AMD EPYC).", "The learned potential PET-OMat, screening and relaxations of candidate slabs, 4 runs (at most 128 atoms): from 44 s (1 face) to 4.1 min (14 faces) on 16 vCPUs, summing to 7.1 min.", "r²SCAN+rVV10 single point, 24 runs: from 8 s (14 atoms, 40 k-points) to 2.8 min (56 atoms, 50 k-points, cell with vacuum) on 16 vCPUs, summing to 22 min.", "r²SCAN+rVV10 single point, 5 runs: from 10 s (7 atoms, 72 k-points) to 17 s (7 atoms, 80 k-points) on 4 vCPUs (AMD EPYC), summing to 66 s.", "r²SCAN+rVV10 relaxation in a fixed cell, 6 runs (cell with vacuum): from 27 s (28 atoms, 6 k-points, 5 steps) to 2.3 min (84 atoms, 4 k-points, 8 steps) on 16 vCPUs (AMD EPYC), summing to 6.8 min.", "r²SCAN+rVV10 single point with band energies, 3 runs (cell with vacuum): from 78 s (42 atoms, 8 k-points, bands at 18 k-points) to 3.8 min (84 atoms, 6 k-points, bands at 14 k-points) on 16 vCPUs (AMD EPYC), summing to 7.3 min.", "r²SCAN+rVV10 single point with band energies, 2 runs (7 atoms, bands at 1 k-point): 9 s (75 k-points) and 10 s (4×4×4 k-mesh) on 4 vCPUs (AMD EPYC).", "HSE06 single point, 4 runs: from 18 s (7 atoms, 75 k-points) to 3.4 min (56 atoms, 4 k-points, cell with vacuum) on 16 vCPUs, summing to 9.0 min.", "Together these used 14 vCPU-hours.", "These runs were for 7 cuts of its faces together."]}}